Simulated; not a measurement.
{"formula": "Hf2C", "space_group": "Fd-3m", "property": "dilute substitutional solute", "of": {"solute": "O", "on_the_site_of": "C"}, "method": {"name": "r²SCAN supercell, relaxed in a fixed cell and corrected for its strain", "program": "dft", "known_error": "In pure non-magnetic metals, plain r²SCAN missed 22 measured heats of solution by 0.13 eV on average and up to 0.5, 32 changes of volume by 0.6 Å³ and up to 3.8, with transition metals' the worst, and 18 bindings with a vacancy by 0.07 eV and up to 0.2, and all three heats at saturation were 0.3 to 0.7 eV too high; no compound was checked."}, "notes": ["One atom of O took the place of one of C in a supercell of 72 atoms that repeats every 11.3 Å, and the atoms were relaxed in the fixed cell.", "The values leave out spin–orbit coupling."], "structure": {"origin_choice": 2, "cell": {"a": 9.244}, "sites": [["Hf", "32e", 0.2445, 0.2445, 0.2445], ["C", "16c", 0, 0, 0]], "relaxed_in": "r²SCAN", "starting_structure": "a calculated one from the Alexandria database"}, "values": {"replaces": "C", "heat_of_solution_from_its_element_eV": -5.27, "chemical_potential_of_the_replaced_atom_for_that_heat_from_its_element_eV": -2.32, "heat_of_solution_at_saturation_eV": 0.78, "change_of_volume_Å3_per_solute_atom": -2.8}, "ground_state": {"method": "r²SCAN", "program": "dft", "energy_above_hull_meV_per_atom": 8, "magnetic_order": "none"}, "notes_on_the_results": {"notes": ["Its heat of solution on C is −5.27 eV, counted from O₂ molecules, so dissolving it gives off heat. That is for the growth of the host that favours the solute most, with a chemical potential, counted from the element at 0 K, of −2.32 eV for C, in equilibrium with elemental Hf and solid Hf₃C₂ from Alexandria. At saturation the heat on C is 0.78 eV, with chemical potentials, counted from the elements at 0 K, of −6.05 eV for O and −2.32 eV for C, in equilibrium with elemental Hf, solid Hf₃C₂ from Alexandria and solid Hf₆O (structure by analogy). That heat depends on how stable solid Hf₃C₂ and solid Hf₆O really are, for which only a predicted structure was used. The higher the heat at saturation, the less dissolves there. The other elements' sites weren't calculated, and may be cheaper.", "Relaxing moves the nearest atoms: 6 Hf by 0.02 Å outwards. The O stays on the site, and as nearest neighbours has 6 Hf at 2.28 Å. By the cell's stress and the host's bulk modulus, each atom of O would shrink the crystal by 2.8 Å³, or 17% of a mean atom's volume. This state has no moments, and no run started with one on the solute.", "No site between the atoms was calculated. The cell was relaxed again after the O had been pushed 0.3 Å off its place, so that no symmetry could hold it. That gained no more than 0.02 eV. A lower form may still have been missed. Zero-point motion and the entropy of vibrations are left out."]}, "run_times": {"this_property": ["Choice of a supercell: 2 s on 16 vCPUs (Intel Xeon).", "r²SCAN single point, 3 runs (12 atoms, 750 k-points): 2.1 to 2.7 min each on 4 vCPUs (Intel Xeon), summing to 7.1 min.", "r²SCAN single point (72 atoms, 5×5×5 k-mesh): 3.5 min on 16 vCPUs (AMD EPYC).", "r²SCAN relaxation in a fixed cell, 3 runs (72 atoms, 18 k-points): from 55 s (4 steps) to 3.8 min (5 steps) on 16 vCPUs, summing to 6.7 min.", "Together these used 3.2 vCPU-hours.", "Its runs, timed or not, include those on the perfect crystal, but not any shared ones behind its elements' energies and its competing phases."]}}